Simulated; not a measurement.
{"formula": "Ba2InTcO6", "space_group": "Fm-3m", "property": "a calculation that gave no result", "of": {"calculation": "magnetocrystalline anisotropy", "settings": {"functional": "r2SCAN", "self-consistent": false}}, "method": {"name": "magnetocrystalline anisotropy, for the crystal as relaxed in r²SCAN", "program": "dft"}, "notes": ["The remaining notes are on the crystal's structure and ground state.", "Without a U, r²SCAN can turn an insulating oxide or halide with moments into a metal.", "r²SCAN can give a metal moments that are too large, or that the real one lacks, and can choose the wrong order."], "caution": "The crystal's structure or ground state is in some doubt; see the notes after the results.", "structure": {"cell": {"a": 8.231}, "sites": [["Ba", "8c", 0.25, 0.25, 0.25], ["In", "4a", 0, 0, 0], ["Tc", "4b", 0.5, 0.5, 0.5], ["O", "24e", 0.2612, 0, 0]], "relaxed_in": "r²SCAN", "starting_structure": "a calculated one from the Alexandria database"}, "ground_state": {"method": "r²SCAN", "program": "dft", "energy_above_hull_meV_per_atom": 0, "magnetic_order": "ferromagnetic"}, "notes_on_the_results": {"notes": ["No orbital moments are given, since the spins' response to spin–orbit coupling could not be solved. By its cubic symmetry the crystal has no anisotropy of second order.", "The remaining notes are on the crystal's structure and ground state.", "The Tc ions lie on a symmetry axis and, by a rough count from the net moment, may have their d level partly filled. Uniform strains that split it led to no clearly lower state, but no run started from a Jahn–Teller distortion that alternates from ion to ion. So r²SCAN could have missed a gap that needs such a distortion, or an order of the orbitals or charges."]}, "run_times": {"this_calculation": ["r²SCAN single point with force-theorem magnetic anisotropy, stopped by an error (10 atoms, 7×7×7 k-mesh, spin-polarised): 12 s on 16 vCPUs (Intel Xeon)."]}}